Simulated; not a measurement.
{"formula": "InAlSe3", "space_group": "Cmc2_1", "property": "second-order optical susceptibility", "method": {"name": "r²SCAN perturbation theory to third order, for the electrons at low frequency with the ions held, on the structure from r²SCAN+rVV10", "program": "The DFT code, with our own scripts for the figures over directions", "known_error": "In our tests on 17 crystals with gaps over 1.5 eV in r²SCAN, a main entry was typically 15% from the one measured with infrared light and at worst 3 times it, in NaNO₂, and small entries were far rougher."}, "notes": ["The response has local fields but no excitons, and keeps r²SCAN's own gap, which is about 1.7 eV on its k-mesh, though a mesh can miss the band edges.", "d is half of χ⁽²⁾, in Voigt's notation with x, y and z along a, b and c. Symmetry, and Kleinman's at low frequency, gives the entries that aren't listed, and all change sign in the inverted crystal.", "A powder's d is Kurtz and Perry's root mean square over orientations, which ignores phase matching. The largest d is a size, without its sign.", "The remaining notes are on the crystal's structure and ground state.", "The gap in r²SCAN+rVV10 is typically 20 to 30% too narrow, by our tests."], "values": {"powder_d_pm_per_V": 11.5, "largest_d_with_pump_and_harmonic_polarised_alike_pm_per_V": 16.4, "light_polarised_for_that_d": "at θ = 44° from z and φ = 90° from x", "d_pm_per_V": {"d33": 12.2, "d32": 11.3, "d31": 6.2}, "refractive_indices_for_light_polarised": {"along a": 2.679, "along b": 2.403, "along c": 2.689}, "miller_ratio_pm_per_V": 0.061}, "structure": {"cell": {"a": 3.927, "b": 20.327, "c": 6.438}, "sites": [["In", "4a", 0, 0.1652, 0], ["Al", "4a", 0, 0.3828, 0.0633], ["Se", "4a", 0, 0.0638, 0.7053], ["Se", "4a", 0, 0.2784, 0.2465], ["Se", "4a", 0, 0.3973, 0.6995]], "relaxed_in": "r²SCAN+rVV10", "starting_structure": "a calculated one from the Alexandria database"}, "ground_state": {"method": "r²SCAN+rVV10", "program": "dft", "energy_above_hull_meV_per_atom": 8, "magnetic_order": "none"}, "notes_on_the_results": {"notes": ["Miller's ratio is the powder's d over the cube of the mean linear susceptibility. The run bounds its own numerical error at 0.01 pm/V in an entry of d.", "The remaining notes are on the crystal's structure and ground state.", "The crystal lies 8 meV per atom above another structure of this formula, one from the Materials Project in space group P6_1."]}, "run_times": {"this_property": ["r²SCAN DFPT Raman tensors and χ⁽²⁾ with their ground state (10 atoms, 36 k-points, 576-point k-mesh for the density and further k-points of its own for the field's response): 18 min on 16 vCPUs (Intel Xeon)."]}}